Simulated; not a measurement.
{"material": "amorphous SiO₂/largely crystalline HfO₂ with an oxide layer of 75% Eu and 25% Pr", "family": "dipole layers between amorphous silica and largely crystalline hafnia", "design": {"dopant": "Eu", "codopant": "Pr", "share": 25}, "added_cations_1e14_per_cm2": {"Eu": 5.44, "Pr": 1.81}, "method": "Learned potentials made this structure. NEP89 quenched the two films, and PET-MAD relaxed them, and then, with every mass set to 25 u, melted the middle of the stack at 5000 K, held it at 3200 K for 4.5 ps, cooled it to 1400 K in 9 ps and then to 100 K, and relaxed it. r²SCAN in VASP at 420 eV (PAW, Γ point, dipole correction) then relaxed it for up to 12 steps, towards 0.12 eV/Å. Atoms tagged 0 stayed where the potentials put them, and those tagged 2 moved as one body. A threshold shift is the vacuum step of a blank, which is the same stack with a layer of HfO₂, less this stack's. The learned potential is poor for open 4f shells, so it melted Y in place of Eu, and only the DFT relaxation tells the two apart. There Eu is trivalent, with its 4f electrons held in the core, so their levels are left out of the gap. The learned potential is poor for open 4f shells, so it melted La in place of Pr, and only the DFT relaxation tells the two apart. There Pr is trivalent, with its 4f electrons held in the core, so their levels are left out of the gap. Our DFT code has no PAW file of Eu, Gd or Yb with 4f in the core, so VASP calculated these cells. The undoped ones are our DFT code's.", "check_against_measurements": "This method missed its check: for six elements, differences between mean shifts were 0.32 V off, where 0.25 was allowed and predicting no change gives 0.44. That supports a large change's direction, and not its size. The other quantities are unchecked. No measured shift was compared for Eu. No measured shift was compared for Pr.", "limits": "There is no silicon channel, gate metal or fixed charge, and the layer was put at the interface by hand. The potentials have no explicit long-range electrostatics. PET-MAD's energies favour large dipoles more than r²SCAN's do, so it probably exaggerates differences between layers. The slab's free faces can set its gap. The melt's height is fixed by an assumed volume for each oxide, which the added thickness mostly repeats.", "note": "This is one small glass. Its step scatters from glass to glass by 0.6 to 1.2 V, depending on the layer, so only the mean of many is a prediction. A state's shares are of its weight inside VASP's PAW spheres, and another division would give other shares.", "caution": "Some of these results are doubtful; see the notes after them.", "zero_of_the_shifts": "The blank only adds HfO₂ to HfO₂, which should shift nothing, yet its vacuum step lies 0.26 ± 0.05 V from that of the stack with no layer, for an unknown cause. So the zero of these shifts is unsure by about that much, and those from the blank were mostly more negative than the measured ones.", "threshold_shift_of_all_cells_V": {"mean": -0.383, "standard_error": 0.066, "cells": 128, "mean_from_the_stack_with_no_layer": -0.118}, "r2SCAN": {"vacuum_step_hafnia_less_silica_eV": -0.95, "slab_gap_eV": 4.234, "highest_filled_state_shares": {"O": 0.89, "Si": 0.0, "Hf": 0.02, "Eu": 0.09, "Pr": 0.0}, "lowest_empty_state_shares": {"O": 0.15, "Si": 0.0, "Hf": 0.85, "Eu": 0.0, "Pr": 0.0}, "threshold_shift_V": -0.432, "largest_force_left_eV_per_angstrom": 0.149, "dopants": {"Eu": {"effective_coordination_number": 5.05, "oxygen_bond_angstrom": 2.282, "share_of_its_oxygens_on_Si": 0.62, "share_of_its_oxygens_on_Hf": 0.42}, "Pr": {"effective_coordination_number": 5.9, "oxygen_bond_angstrom": 2.443, "share_of_its_oxygens_on_Si": 0.77, "share_of_its_oxygens_on_Hf": 0.46}}, "Si_O_Si_bridges": 38, "oxygens_on_one_Si": 20, "O_O_bonds": 0}, "structure_from_the_learned_potentials": {"cell_angstrom": [10.5, 10.5, 29.0], "elements": "O O O O O O O O Si O Si O O O Si O Si O O Si O Si O O Si Si Si O O O Si O O O Si O Si O O O Si O O O O O O O O Si Si Si Si O Si O O O O Si O O Si O Si O Si O O O Si Si Hf O O Hf Hf O O O O Hf O O O O O Hf O Hf O O O O Hf O O Hf O Hf O Hf O O O O O O Hf O O O O Hf Hf Hf O Hf O O Hf O O O Hf O Hf O O O Hf Hf O O Hf O Hf O O O Hf O Hf O Eu O O O Eu O Pr O Eu O O Eu O O O Eu Pr O Eu O", "tags": "00101010110110110010100000011110010101010110100010100010111100111010101121212222121221211112112121121212221122221211212211212212212211211112121111111111111111111111", "positions_angstrom": [[5.346, 7.885, 5.386], [6.791, 5.822, 5.786], [8.559, 0.187, 10.343], [0.037, 2.566, 6.602], [7.895, 6.441, 11.534], [3.437, 4.273, 8.02], [9.07, 4.322, 12.74], [1.665, 0.792, 5.633], [5.454, 9.484, 14.316], [5.966, 0.323, 10.224], [1.586, 2.216, 6.396], [7.051, 5.12, 9.452], [6.051, 8.201, 13.463], [2.336, 8.826, 7.132], [7.432, 0.858, 9.423], [2.252, 3.477, 10.172], [7.77, 0.373, 6.234], [4.191, 5.452, 5.762], [8.485, 2.198, 14.486], [1.474, 7.513, 7.608], [6.89, 9.458, 18.07], [8.383, 5.905, 6.056], [7.542, 0.557, 7.83], [5.347, 9.317, 7.582], [9.937, 8.491, 5.846], [5.214, 8.133, 8.696], [2.143, 9.734, 5.771], [1.79, 6.562, 13.973], [4.928, 2.611, 11.743], [3.961, 8.419, 9.673], [9.588, 1.636, 15.566], [5.153, 6.782, 7.781], [8.458, 3.424, 7.921], [8.403, 4.742, 15.324], [2.932, 2.97, 8.835], [3.962, 9.283, 14.841], [5.375, 6.476, 6.184], [10.486, 6.436, 12.052], [8.534, 5.994, 7.681], [1.693, 9.684, 10.556], [9.028, 3.075, 6.423], [10.358, 2.983, 16.029], [9.52, 4.9, 10.082], [8.937, 9.77, 5.935], [2.422, 7.356, 11.602], [9.098, 7.178, 5.309], [3.725, 9.862, 5.33], [1.899, 6.135, 6.828], [6.966, 2.385, 9.832], [8.52, 4.809, 8.791], [6.606, 6.268, 10.486], [2.922, 4.879, 6.59], [5.168, 9.394, 5.953], [10.449, 7.977, 7.3], [1.205, 7.33, 12.7], [0.84, 8.941, 5.066], [6.448, 7.82, 9.799], [9.325, 0.525, 16.693], [0.663, 8.757, 13.203], [2.81, 5.561, 14.722], [6.382, 10.398, 5.52], [2.355, 1.893, 7.782], [2.435, 8.31, 10.247], [4.354, 2.227, 9.237], [7.055, 8.658, 16.65], [8.192, 1.866, 5.726], [5.446, 1.959, 10.372], [2.261, 3.598, 5.798], [1.667, 7.328, 9.181], [8.988, 4.465, 5.571], [9.264, 5.489, 11.607], [8.191, 3.786, 14.032], [3.974, 2.335, 23.508], [10.386, 6.221, 16.744], [2.685, 4.088, 23.878], [5.781, 4.034, 17.952], [1.309, 4.087, 22.408], [0.187, 9.337, 22.112], [7.966, 5.83, 21.918], [7.961, 9.332, 21.917], [0.837, 2.457, 12.511], [3.971, 9.335, 23.509], [9.148, 0.374, 19.743], [5.44, 5.836, 22.111], [5.125, 7.585, 23.93], [2.998, 1.769, 14.393], [2.713, 9.335, 21.926], [9.452, 4.591, 17.172], [3.755, 6.408, 15.735], [1.329, 2.712, 14.33], [6.943, 2.324, 18.122], [7.931, 7.584, 23.87], [9.886, 5.454, 19.136], [6.005, 7.403, 16.717], [1.308, 7.588, 22.41], [4.418, 2.81, 18.846], [2.68, 0.585, 23.88], [2.65, 9.349, 19.651], [4.607, 5.587, 18.64], [3.977, 5.835, 23.506], [9.665, 2.702, 18.632], [6.56, 4.086, 22.403], [2.239, 6.565, 18.038], [10.372, 7.588, 23.934], [5.127, 4.085, 23.931], [2.683, 7.588, 23.882], [1.916, 1.552, 17.888], [4.755, 1.235, 16.307], [9.22, 9.335, 23.501], [2.717, 5.839, 21.925], [0.189, 2.337, 22.112], [5.436, 9.337, 22.113], [0.299, 0.842, 14.721], [9.221, 2.336, 23.502], [4.129, 7.355, 17.539], [0.119, 0.78, 18.447], [5.123, 0.586, 23.933], [2.743, 2.205, 19.694], [7.93, 0.588, 23.866], [10.37, 0.586, 23.93], [0.309, 7.241, 18.393], [1.43, 7.484, 20.272], [7.932, 4.088, 23.879], [0.919, 9.304, 18.222], [6.553, 0.587, 22.401], [7.963, 2.344, 21.918], [7.834, 9.302, 19.854], [0.192, 5.838, 22.117], [10.374, 4.084, 23.932], [3.941, 7.781, 19.684], [1.306, 0.587, 22.408], [9.221, 5.834, 23.504], [5.725, 0.274, 13.337], [9.091, 7.867, 19.28], [6.555, 7.587, 22.4], [6.81, 7.533, 20.309], [2.934, 5.937, 19.847], [3.657, 9.34, 17.72], [7.074, 4.104, 20.23], [2.715, 2.333, 21.926], [8.038, 5.956, 19.777], [5.437, 2.337, 22.113], [8.051, 2.232, 19.761], [7.593, 5.178, 17.92], [5.383, 0.706, 18.314], [5.448, 4.06, 16.053], [2.026, 4.102, 20.157], [5.252, 5.864, 11.193], [2.95, 0.239, 16.053], [8.736, 9.92, 13.036], [0.143, 0.376, 11.764], [3.873, 4.889, 13.645], [7.005, 9.543, 11.883], [1.321, 0.63, 20.242], [3.845, 0.441, 19.868], [9.652, 9.24, 14.767], [6.529, 9.724, 15.551], [6.712, 0.608, 20.263], [6.647, 3.862, 13.614], [3.701, 4.453, 11.496], [5.976, 5.941, 14.64], [8.496, 8.153, 16.206], [5.135, 2.331, 14.407], [1.926, 4.367, 15.27]]}, "structure_after_r2SCAN": {"cell_angstrom": [10.5, 10.5, 29.0], "elements": "O O O O O O O O Si O Si O O O Si O Si O O Si O Si O O Si Si Si O O O Si O O O Si O Si O O O Si O O O O O O O O Si Si Si Si O Si O O O O Si O O Si O Si O Si O O O Si Si Hf O O Hf Hf O O O O Hf O O O O O Hf O Hf O O O O Hf O O Hf O Hf O Hf O O O O O O Hf O O O O Hf Hf Hf O Hf O O Hf O O O Hf O Hf O O O Hf Hf O O Hf O Hf O O O Hf O Hf O Eu O O O Eu O Pr O Eu O O Eu O O O Eu Pr O Eu O", "tags": "00101010110110110010100000011110010101010110100010100010111100111010101121212222121221211112112121121212221122221211212211212212212211211112121111111111111111111111", "positions_angstrom": [[5.346, 7.885, 5.386], [6.791, 5.822, 5.786], [8.599, 0.09, 10.317], [0.037, 2.566, 6.602], [7.919, 6.45, 11.456], [3.437, 4.273, 8.02], [9.052, 4.274, 12.61], [1.665, 0.792, 5.633], [5.452, 9.081, 14.146], [5.974, 0.187, 10.108], [1.586, 2.216, 6.396], [7.04, 5.054, 9.438], [6.138, 7.807, 13.359], [2.336, 8.826, 7.132], [7.463, 0.782, 9.429], [2.17, 3.454, 10.124], [7.77, 0.373, 6.234], [4.191, 5.452, 5.762], [8.412, 1.954, 14.153], [1.474, 7.513, 7.608], [6.733, 8.98, 17.91], [8.383, 5.905, 6.056], [7.542, 0.557, 7.83], [5.347, 9.317, 7.582], [9.937, 8.491, 5.846], [5.214, 8.133, 8.696], [2.143, 9.734, 5.771], [1.754, 6.126, 13.83], [4.866, 2.308, 11.746], [3.972, 8.378, 9.685], [9.475, 1.34, 15.25], [5.153, 6.782, 7.781], [8.458, 3.424, 7.921], [8.251, 4.449, 15.138], [2.932, 2.97, 8.835], [3.94, 8.803, 14.556], [5.375, 6.476, 6.184], [10.456, 6.482, 12.016], [8.534, 5.994, 7.681], [1.697, 9.558, 10.613], [9.028, 3.075, 6.423], [10.218, 2.672, 15.792], [9.555, 4.922, 10.031], [8.937, 9.77, 5.935], [2.483, 7.195, 11.578], [9.098, 7.178, 5.309], [3.725, 9.862, 5.33], [1.899, 6.135, 6.828], [6.976, 2.285, 9.897], [8.52, 4.809, 8.791], [6.605, 6.207, 10.464], [2.922, 4.879, 6.59], [5.168, 9.394, 5.953], [10.449, 7.977, 7.3], [1.294, 7.159, 12.7], [0.84, 8.941, 5.066], [6.455, 7.755, 9.764], [9.211, 0.19, 16.352], [0.93, 8.582, 13.357], [2.753, 5.176, 14.664], [6.382, 10.398, 5.52], [2.355, 1.893, 7.782], [2.457, 8.211, 10.273], [4.379, 2.288, 9.255], [6.965, 8.214, 16.5], [8.192, 1.866, 5.726], [5.446, 1.793, 10.35], [2.261, 3.598, 5.798], [1.678, 7.285, 9.17], [8.988, 4.465, 5.571], [9.284, 5.488, 11.554], [8.123, 3.574, 13.781], [3.866, 1.861, 23.223], [10.3, 5.844, 16.454], [2.577, 3.614, 23.593], [5.691, 3.606, 17.789], [1.2, 3.613, 22.123], [0.078, 8.864, 21.827], [7.858, 5.356, 21.632], [7.852, 8.858, 21.632], [0.724, 2.344, 12.41], [3.862, 8.861, 23.224], [9.024, -0.095, 19.41], [5.331, 5.362, 21.825], [5.016, 7.111, 23.644], [2.894, 1.403, 14.103], [2.604, 8.862, 21.64], [9.345, 4.24, 16.926], [3.72, 6.06, 15.594], [1.295, 2.441, 14.204], [6.819, 1.882, 17.863], [7.822, 7.11, 23.585], [9.81, 5.039, 18.839], [5.93, 6.956, 16.531], [1.199, 7.114, 22.125], [4.282, 2.379, 18.609], [2.571, 0.112, 23.595], [2.523, 8.905, 19.387], [4.469, 5.138, 18.454], [3.868, 5.361, 23.221], [9.538, 2.242, 18.392], [6.451, 3.613, 22.118], [2.136, 6.173, 17.784], [10.263, 7.114, 23.648], [5.018, 3.612, 23.646], [2.574, 7.114, 23.596], [1.787, 1.144, 17.631], [4.572, 0.758, 16.009], [9.111, 8.861, 23.216], [2.608, 5.365, 21.64], [0.08, 1.864, 21.827], [5.327, 8.864, 21.828], [0.236, 0.588, 14.448], [9.113, 1.863, 23.217], [4.072, 6.93, 17.402], [-0.002, 0.381, 18.166], [5.014, 0.113, 23.648], [2.613, 1.762, 19.421], [7.821, 0.114, 23.581], [10.261, 0.112, 23.645], [0.202, 6.85, 18.105], [1.294, 7.053, 19.992], [7.824, 3.615, 23.594], [0.752, 8.888, 17.838], [6.444, 0.113, 22.116], [7.854, 1.87, 21.633], [7.752, 8.839, 19.614], [0.083, 5.364, 21.832], [10.265, 3.611, 23.647], [3.795, 7.334, 19.479], [1.197, 0.113, 22.123], [9.112, 5.36, 23.219], [5.737, -0.118, 13.192], [9.008, 7.407, 19.083], [6.447, 7.113, 22.115], [6.713, 7.062, 20.04], [2.771, 5.464, 19.574], [3.516, 8.886, 17.493], [6.954, 3.636, 19.956], [2.606, 1.859, 21.641], [7.969, 5.524, 19.531], [5.328, 1.864, 21.827], [7.919, 1.758, 19.492], [7.489, 4.765, 17.711], [5.221, 0.238, 18.026], [5.409, 3.653, 15.893], [1.873, 3.639, 19.907], [5.283, 5.804, 11.222], [2.749, -0.275, 15.669], [8.833, 9.524, 12.943], [0.122, 0.178, 11.812], [3.819, 4.477, 13.604], [7.07, 9.224, 11.757], [1.172, 0.164, 19.95], [3.68, -0.003, 19.64], [9.678, 8.854, 14.77], [6.462, 9.32, 15.433], [6.619, 0.148, 20.017], [6.596, 3.656, 13.321], [3.748, 4.284, 11.422], [5.882, 5.591, 14.483], [8.442, 7.746, 16.172], [5.066, 2.0, 14.194], [1.895, 4.006, 15.287]]}, "notes_on_the_results": {"known_limit": "Where our DFT code holds a lanthanide's 4f shell in the core, it uses pslibrary's PAW files with an added f projector. That projector was set by agreement with VASP, so a repeat in VASP isn't wholly independent. "}, "run_times": ["melt and quench of 2 cells with the learned potential PET-MAD, 64 runs (164 atoms): 2,054 to 5,279 s each on 4 vCPUs (AMD EPYC, Intel Xeon).", "r²SCAN relaxation in VASP, 128 runs (164 atoms): 1,186 to 5,922 s each on 16 vCPUs (AMD EPYC, Intel Xeon).", "HSE06 single point in VASP, 4 runs (164 atoms): 1,214 to 2,394 s each on 16 vCPUs (AMD EPYC)."]}